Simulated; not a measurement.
{"formula": "Ba3GeSe4", "space_group": "Pmn2_1", "property": "piezoelectric response", "method": {"name": "r²SCAN+rVV10, from the Berry phases and stresses of strained cells, the Born charges and the vibrations at Γ, at 0 K, with the response to a field in r²SCAN", "program": "dft", "known_error": "In our tests of r²SCAN on three crystals like wurtzite, d₃₃ was 2 to 20% from the measured one, and a soft crystal's coefficients, or those whose electrons' and atoms' parts largely cancel, can be much further off."}, "notes": ["The remaining notes are on the crystal's structure and ground state.", "The gap in r²SCAN+rVV10 is typically 20 to 30% too narrow, by our tests."], "structure": {"cell": {"a": 12.84, "b": 6.528, "c": 6.527}, "sites": [["Ba", "2a", 0, 0.2437, 0], ["Ba", "4b", 0.25, 0.2484, 0.4942], ["Ge", "2a", 0, 0.7837, 0.4587], ["Se", "2a", 0, 0.1672, 0.4966], ["Se", "2a", 0, 0.7482, 0.0749], ["Se", "4b", 0.244, 0.7489, 0.4927]], "relaxed_in": "r²SCAN+rVV10", "starting_structure": "a calculated one from the Alexandria database"}, "values": {"largest_longitudinal_e_C_per_m2": null, "largest_longitudinal_d_pC_per_N": null, "largest_shear_d_pC_per_N": null, "size_of_hydrostatic_d_pC_per_N": null, "largest_longitudinal_g_mV_m_per_N": null, "largest_thickness_coupling_k2_percent": null, "largest_shear_thickness_coupling_k2_percent": null, "largest_clamped_film_e31f_C_per_m2": null, "largest_harvesting_figure_GPa": null, "e_C_per_m2": null, "d_pC_per_N": null}, "ground_state": {"method": "r²SCAN+rVV10", "program": "dft", "energy_above_hull_meV_per_atom": 90, "magnetic_order": "none"}, "notes_on_the_results": {"notes": ["No reliable coefficients were found. A vibration at Γ is imaginary, at 50i cm⁻¹, so in r²SCAN+rVV10 the crystal would distort, unless zero-point motion or heat holds it. The response to a strain is given only at a minimum. That vibration's kinetic energy is 65% Ge and 35% Se. Moving the atoms along the vibration at 50i cm⁻¹ would lower the space group to Pc."]}, "run_times": {"this_property": ["r²SCAN+rVV10 finite-difference Γ-point phonons with their ground state (16 atoms, 36 k-points): 4.4 min on 16 vCPUs (Intel Xeon).", "r²SCAN DFPT permittivity and Born charges with their ground state (16 atoms, 36 k-points, further k-points of its own for the field's response): 1.7 min on 16 vCPUs (Intel Xeon).", "Together these used 99 vCPU-minutes."]}}